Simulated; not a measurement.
{"formula": "C6H3Ag2ClO4S", "space_group": "P2_1/c", "property": "Bader charges", "method": {"name": "r²SCAN+rVV10, with Bader's analysis of the density", "program": "our DFT code", "known_error": "In our tests on over 100 crystals, our DFT code's and VASP's mean charges of an element differed by 0.01 e in the median, and by about 0.3 e at most, in perchlorates, where our DFT code's match a calculation with all the electrons."}, "notes": ["Sites are numbered by element in the order of the structure's list, and are given only where an element's atoms differ by 0.05 e or more.", "A Bader charge is not an oxidation state: in a salt it's usually smaller, and in an alloy it also counts how the atoms share the space.", "Our own script averages the atoms' charges, and gives any maximum of the density on a bond between two like atoms of a non-metal or metalloid to those atoms.", "The remaining notes are on the crystal's structure and ground state.", "r²SCAN+rVV10 puts Cu's and Ag's filled d levels too high, so such a compound's gap is typically 0.6 to 1.1 eV too narrow, and can close."], "structure": {"cell": {"a": 11.687, "b": 11.706, "c": 5.98, "beta": 92.59}, "sites": [["Ag", "4e", 0.0299, 0.1398, 0.2843], ["Ag", "4e", 0.1469, 0.6495, 0.6175], ["H", "4e", 0.3108, 0.7294, 0.9182], ["H", "4e", 0.3065, 0.1892, 0.5259], ["H", "4e", 0.4364, 0.6058, 0.6983], ["C", "4e", 0.2304, 0.5914, 0.0892], ["C", "4e", 0.2336, 0.0289, 0.6176], ["C", "4e", 0.3054, 0.637, 0.9323], ["C", "4e", 0.3073, 0.098, 0.5005], ["C", "4e", 0.3773, 0.0492, 0.3469], ["C", "4e", 0.3782, 0.5681, 0.8134], ["O", "4e", 0.0216, 0.076, 0.6953], ["O", "4e", 0.1526, 0.0468, 0.0195], ["O", "4e", 0.1646, 0.6586, 0.2035], ["O", "4e", 0.1672, 0.2184, 0.7912], ["S", "4e", 0.1386, 0.0973, 0.7943], ["Cl", "4e", 0.4616, 0.1377, 0.1887]], "relaxed_in": "r²SCAN+rVV10", "starting_structure": "a measured one from the Crystallography Open Database"}, "values": {"mean_charges_e": {"Ag": 0.7, "H": 0.1, "C": 0.09, "O": -1.33, "S": 3.32, "Cl": -0.27}, "charges_of_unlike_sites_e": {"H1": 0.07, "H2": 0.15, "H3": 0.09, "C1": 0.74, "C2": -0.21, "C3": -0.08, "C4": 0.04, "C5": 0.07, "C6": 0.0, "O1": -1.37, "O2": -1.37, "O3": -1.22, "O4": -1.37}, "mean_basin_volumes_Å3": {"Ag": 18.8, "H": 5.8, "C": 9.7, "O": 13.5, "S": 5.1, "Cl": 31.6}}, "ground_state": {"method": "r²SCAN+rVV10", "program": "our DFT code", "energy_above_hull_meV_per_atom": 324, "magnetic_order": "none"}, "run_times": {"this_property": ["Our DFT code, r²SCAN+rVV10 single point with Bader charges (68 atoms, 60 k-points): 74 s on 16 vCPUs (Intel Xeon)."]}}